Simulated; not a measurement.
{"series": "Al(CH2CHCH2)I*, on the clean faces of conductors", "what_changes": "the face", "about": "These values are gathered from the members' own records, and the series may have further members that aren't given here. A pair of members is compared in the methods that have both. The methods disagree on it if two put it in opposite orders, each by more than any stated margin, and it's otherwise too close to tell if one is within that margin. Signs are counted likewise. A percentage is null where the mean size is within the margin. Agreement between methods doesn't show that they're right.", "quantities": [{"quantity": "the energy of Al(solid) + 3 CH4(g) + HI(g) → Al(CH2CHCH2)I* + 4 H2(g), in eV", "methods_and_checks": ["Plane-wave PAW DFT. rev-vdW-DF2 made the structures and vibrations, from starts that learned potentials proposed, and r²SCAN+rVV10, optB88-vdW and RPBE are single points on those structures. optB88-vdW is close kin to rev-vdW-DF2, so their agreement shows little, and RPBE has no dispersion, so it binds large fragments too weakly. A star marks what is adsorbed. Each fragment is alone in its cell on a clean face, where a film that grows is crowded and rough. Energies are electronic, with no zero-point energy unless they say so. Against 9 binding energies of H, O and small molecules on Ru, Rh and Ir, derived from measurements, the mean absolute error was 0.33 eV (29% of the mean size) in rev-vdW-DF2, 0.49 (43%) in r²SCAN+rVV10, 0.33 (29%) in optB88-vdW and 0.29 (25%) in RPBE. In rev-vdW-DF2, all of them were too strong. RPBE's error is mostly that of NH₃ and two alkanes, which it binds too weakly or not at all. In rev-vdW-DF2, 7 differences between them of over 0.2 eV (0.61 on average) were 25% off, and 100% had the right sign. So rev-vdW-DF2 missed our pass mark (0.2 eV and 25%, with differences under 50% off and 85% right in sign). Trends between faces are barely tested. No measured case had a halogen, a precursor or a large ligand, or was on Mo or a compound. In all 26 whole reactions that were checked against tabulated enthalpies (of metal halides, carbonyls and RuO₄), all four methods put the way from the gaseous precursor to the film too far uphill, by a mean 1.6 to 1.9 eV a molecule (47% to 57% of the mean size). Their spread doesn't show this error, and how it's shared among the steps is unknown."], "members": [{"member": "CoAl(110)", "rev-vdW-DF2": -0.47, "r²SCAN+rVV10": -0.48, "optB88-vdW": -0.46, "RPBE": 1.25}, {"member": "IrAl(110)", "rev-vdW-DF2": -0.54, "r²SCAN+rVV10": -0.56, "optB88-vdW": -0.62, "RPBE": 0.93}, {"member": "NiAl(100)", "rev-vdW-DF2": -0.25, "r²SCAN+rVV10": 0.06, "optB88-vdW": -0.51, "RPBE": 1.19}, {"member": "NiAl(110)", "rev-vdW-DF2": 0.68, "r²SCAN+rVV10": 0.85, "optB88-vdW": 0.48, "RPBE": 1.99}, {"member": "Ni₂Al₃(10-11)", "note": "In DFT 1 of its 5 starts didn't stay whole, and the lowest of those became Al(CH2CHCH2)* + I*, so this minimum may be a high and short-lived one, whose energy is no guide to how strongly the face binds it.", "rev-vdW-DF2": 0.02, "r²SCAN+rVV10": 0.24, "optB88-vdW": -0.2, "RPBE": 1.26}, {"member": "RhAl(110)", "rev-vdW-DF2": -0.16, "r²SCAN+rVV10": -0.11, "optB88-vdW": -0.25, "RPBE": 1.49}], "agreement": {"margin": 0.05, "all methods but RPBE": {"on_each_member's_sign": {"agree": 4, "disagree": 2}, "on_each_pair's_order": {"agree": 12, "disagree": 1, "too_close_to_tell": 2}}, "all methods": {"on_each_member's_sign": {"agree": 1, "disagree": 5}, "on_each_pair's_order": {"agree": 11, "disagree": 3, "too_close_to_tell": 1}}, "r²SCAN+rVV10 against rev-vdW-DF2": {"on_each_member's_sign": {"agree": 4, "disagree": 1, "too_close_to_tell": 1}, "on_each_pair's_order": {"agree": 14, "disagree": 1}, "mean_difference": 0.12, "mean_absolute_difference_as_percent_of_the_mean_size": 36.8, "mean_absolute_difference_in_changes_between_members_as_percent_of_their_mean_size": 32.1}, "optB88-vdW against rev-vdW-DF2": {"on_each_member's_sign": {"agree": 5, "disagree": 0, "too_close_to_tell": 1}, "on_each_pair's_order": {"agree": 13, "disagree": 0, "too_close_to_tell": 2}, "mean_difference": -0.14, "mean_absolute_difference_as_percent_of_the_mean_size": 40.6, "mean_absolute_difference_in_changes_between_members_as_percent_of_their_mean_size": 24.5}, "RPBE against rev-vdW-DF2": {"on_each_member's_sign": {"agree": 1, "disagree": 4, "too_close_to_tell": 1}, "on_each_pair's_order": {"agree": 12, "disagree": 2, "too_close_to_tell": 1}, "mean_difference": 1.47, "mean_absolute_difference_as_percent_of_the_mean_size": 416.5, "mean_absolute_difference_in_changes_between_members_as_percent_of_their_mean_size": 45.0}}}]}